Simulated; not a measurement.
{"material": "amorphous SiO₂/largely crystalline HfO₂ with an oxide layer of 75% Ac and 25% Y", "family": "dipole layers between amorphous silica and largely crystalline hafnia", "design": {"dopant": "Y", "codopant": "Ac", "share": 75}, "added_cations_1e14_per_cm2": {"Ac": 5.44, "Y": 1.81}, "method": "Learned potentials made this structure. NEP89 quenched the two films, and PET-MAD relaxed them, and then, with every mass set to 25 u, melted the middle of the stack at 5000 K, held it at 3200 K for 4.5 ps, cooled it to 1400 K in 9 ps and then to 100 K, and relaxed it. r²SCAN at 500 eV (PAW, Γ point, dipole correction) then relaxed it for up to 12 steps, towards 0.12 eV/Å. Atoms tagged 0 stayed where the potentials put them, and those tagged 2 moved as one body. The undoped stacks' and crystalline oxides' values were calculated beforehand in the DFT code, with the same PAW files. A threshold shift is the vacuum step of a blank, which is the same stack with a layer of HfO₂, less this stack's.", "check_against_measurements": "This method missed its check: for six elements, differences between mean shifts were 0.32 V off, where 0.25 was allowed and predicting no change gives 0.44. That supports a large change's direction, and not its size. The other quantities are unchecked. No measured shift was compared for Ac. Measured with Y alone, in other stacks: −0.14 V for 0.1 nm of its oxide, and −0.22 V for 0.7 nm (Zheng et al., IEEE Transactions on Electron Devices, 2022).", "limits": "There is no silicon channel, gate metal or fixed charge, and the layer was put at the interface by hand. The potentials have no explicit long-range electrostatics. PET-MAD's energies favour large dipoles more than r²SCAN's do, so it probably exaggerates differences between layers. The slab's free faces can set its gap. The melt's height is fixed by an assumed volume for each oxide, which the added thickness mostly repeats.", "note": "This is one small glass. Its step scatters from glass to glass by 0.6 to 1.2 V, depending on the layer, so only the mean of many is a prediction. A state's shares are as the DFT code divides it among the atoms, and another division would give other shares.", "zero_of_the_shifts": "The blank only adds HfO₂ to HfO₂, which should shift nothing, yet its vacuum step lies 0.26 ± 0.05 V from that of the stack with no layer, for an unknown cause. So the zero of these shifts is unsure by about that much, and those from the blank were mostly more negative than the measured ones.", "threshold_shift_of_all_cells_V": {"mean": -0.555, "standard_error": 0.07, "cells": 128, "mean_from_the_stack_with_no_layer": -0.291}, "r2SCAN": {"vacuum_step_hafnia_less_silica_eV": -1.802, "slab_gap_eV": 3.255, "highest_filled_state_shares": {"Si": 0.03, "O": 0.94, "Hf": 0.01, "Y": 0.0, "Ac": 0.02}, "lowest_empty_state_shares": {"Si": 0.0, "O": 0.44, "Hf": 0.55, "Y": 0.0, "Ac": 0.01}, "threshold_shift_V": -0.11, "largest_force_left_eV_per_angstrom": 0.093, "dopants": {"Ac": {"effective_coordination_number": 5.72, "oxygen_bond_angstrom": 2.535, "share_of_its_oxygens_on_Si": 0.37, "share_of_its_oxygens_on_Hf": 0.7}, "Y": {"effective_coordination_number": 4.8, "oxygen_bond_angstrom": 2.253, "share_of_its_oxygens_on_Si": 0.33, "share_of_its_oxygens_on_Hf": 0.78}}, "Si_O_Si_bridges": 42, "oxygens_on_one_Si": 12, "O_O_bonds": 0}, "structure_from_the_learned_potentials": {"cell_angstrom": [10.5, 10.5, 30.0], "elements": "Si Si O O O O Si Si O Si Si Si O O Si O O O O O Si Si Si O Si Si O O Si Si O Si O O O O O Si Si O O O O O O O O O O O Si O Si O O O Si O O O Si O O O O O O O O Si Si O O O O O O O O Hf Hf O Hf Hf O O Hf O O Hf Hf O O O Hf O O O O O O O Hf O O Hf Hf Hf Hf O O Hf Hf O O O Hf Hf O O O O O O Hf O O Hf Hf O O O O Hf O O Hf O O O Hf O Hf O O O O Y O O O Ac Ac O O O Ac Ac Ac O O Ac Y O", "tags": "01010001011101111101010101100000111011110001101110110101101000011001101012222211222222211221121212121111111222211221222111212212121221111122111111111111111111111111", "positions_angstrom": [[0.085, 1.847, 6.43], [0.991, 8.056, 9.372], [5.733, 1.923, 9.092], [9.707, 2.87, 12.171], [9.48, 2.924, 5.798], [9.494, 8.159, 6.37], [8.336, 3.964, 6.425], [10.497, 9.923, 16.064], [6.788, 7.422, 6.14], [2.758, 2.318, 11.314], [6.822, 2.093, 10.279], [2.133, 9.993, 11.49], [6.843, 3.628, 5.851], [3.846, 7.23, 12.164], [4.671, 8.356, 11.332], [5.168, 6.791, 14.403], [6.119, 8.634, 11.975], [1.355, 0.21, 15.618], [8.656, 5.58, 6.321], [8.221, 7.682, 13.454], [0.212, 9.227, 6.721], [0.137, 3.982, 11.402], [4.4, 2.756, 8.697], [7.924, 4.583, 13.03], [8.275, 7.118, 6.802], [8.749, 7.06, 9.876], [1.27, 8.792, 10.788], [4.267, 8.167, 5.358], [3.259, 9.254, 6.108], [3.869, 7.798, 8.477], [1.657, 8.867, 5.997], [5.261, 3.991, 6.112], [8.14, 10.153, 12.696], [8.158, 5.773, 10.615], [8.432, 0.676, 18.746], [4.216, 2.88, 5.487], [1.998, 0.936, 10.782], [7.017, 0.795, 13.023], [7.198, 4.943, 11.621], [3.642, 2.996, 10.107], [1.594, 2.156, 5.88], [10.28, 0.24, 6.234], [2.362, 7.375, 8.905], [4.806, 7.977, 9.771], [5.94, 5.848, 12.001], [8.092, 7.309, 8.422], [8.322, 1.742, 9.713], [1.652, 3.453, 11.608], [7.71, 2.084, 13.716], [3.715, 9.208, 7.679], [8.782, 3.249, 13.43], [8.53, 8.319, 10.878], [5.203, 6.975, 6.037], [3.899, 4.733, 13.296], [8.313, 3.641, 8.006], [6.425, 1.169, 11.543], [7.726, 8.649, 12.261], [0.012, 2.103, 8.031], [10.36, 6.94, 9.639], [4.516, 6.73, 7.477], [3.172, 1.799, 6.158], [5.078, 5.465, 5.412], [3.427, 1.845, 7.768], [0.201, 5.375, 12.229], [10.12, 3.802, 9.875], [3.462, 0.288, 5.601], [4.916, 3.97, 7.724], [3.372, 1.965, 12.753], [6.784, 3.622, 10.809], [9.313, 2.744, 8.899], [4.674, 6.07, 13.012], [0.502, 9.185, 8.339], [4.482, 8.057, 19.101], [4.367, 4.346, 22.829], [1.89, 2.591, 24.587], [4.699, 6.096, 24.641], [9.949, 2.588, 24.641], [1.89, 6.093, 24.587], [5.438, 1.373, 20.099], [1.82, 1.289, 17.299], [3.256, 9.593, 23.114], [7.139, 9.594, 24.585], [5.844, 7.842, 24.215], [0.593, 4.338, 24.216], [4.367, 0.844, 22.83], [1.839, 7.843, 22.628], [0.592, 7.839, 24.215], [5.694, 0.896, 17.14], [4.082, 8.957, 16.134], [0.595, 0.839, 24.216], [8.507, 9.592, 23.114], [8.629, 2.333, 20.927], [0.819, 6.419, 19.833], [9.619, 0.84, 22.829], [2.461, 7.647, 19.656], [7.089, 7.839, 22.628], [3.543, 4.858, 16.208], [1.89, 9.591, 24.587], [9.156, 0.178, 15.646], [7.141, 6.094, 24.588], [5.95, 0.307, 14.1], [6.553, 9.387, 20.136], [9.476, 3.936, 16.641], [3.397, 0.315, 18.389], [0.349, 2.574, 17.383], [9.848, 7.684, 20.545], [4.646, 4.561, 20.611], [3.256, 6.095, 23.114], [5.842, 0.842, 24.216], [4.698, 9.592, 24.64], [7.137, 2.591, 24.586], [5.126, 9.478, 17.649], [10.321, 0.134, 19.591], [9.95, 6.09, 24.638], [1.839, 4.342, 22.631], [2.326, 7.292, 17.726], [8.506, 2.589, 23.115], [8.506, 6.09, 23.113], [4.696, 2.595, 24.642], [9.079, 7.736, 18.774], [1.359, 1.406, 19.665], [0.964, 9.01, 20.022], [9.617, 4.338, 22.83], [3.41, 2.867, 20.96], [3.256, 2.594, 23.114], [7.089, 0.841, 22.629], [5.351, 4.18, 18.874], [5.841, 4.343, 24.217], [7.693, 0.722, 16.871], [7.087, 4.344, 22.631], [3.339, 6.101, 20.858], [1.839, 0.844, 22.629], [9.618, 7.841, 22.826], [5.381, 8.08, 20.906], [5.925, 6.164, 20.742], [0.296, 10.159, 17.703], [7.261, 0.799, 20.472], [3.134, 2.106, 16.043], [4.368, 7.844, 22.827], [9.949, 9.59, 24.64], [3.482, 0.912, 20.283], [9.316, 4.652, 18.563], [3.701, 6.806, 16.062], [9.031, 9.706, 20.962], [5.636, 6.659, 16.962], [8.836, 6.045, 21.03], [9.754, 3.489, 14.668], [0.12, 6.833, 17.329], [0.579, 5.102, 16.263], [3.596, 9.466, 21.013], [10.421, 8.359, 15.695], [7.307, 6.016, 18.68], [0.457, 7.532, 13.299], [3.758, 9.697, 11.482], [7.713, 2.754, 16.691], [1.661, 9.775, 13.007], [1.974, 4.102, 14.448], [0.032, 3.974, 20.376], [3.6, 0.146, 14.298], [8.424, 5.9, 16.401], [2.24, 6.775, 14.637], [5.227, 3.304, 16.613], [7.106, 7.373, 15.429], [6.974, 9.177, 16.878]]}, "structure_after_r2SCAN": {"cell_angstrom": [10.5, 10.5, 30.0], "elements": "Si Si O O O O Si Si O Si Si Si O O Si O O O O O Si Si Si O Si Si O O Si Si O Si O O O O O Si Si O O O O O O O O O O O Si O Si O O O Si O O O Si O O O O O O O O Si Si O O O O O O O O Hf Hf O Hf Hf O O Hf O O Hf Hf O O O Hf O O O O O O O Hf O O Hf Hf Hf Hf O O Hf Hf O O O Hf Hf O O O O O O Hf O O Hf Hf O O O O Hf O O Hf O O O Hf O Hf O O O O Y O O O Ac Ac O O O Ac Ac Ac O O Ac Y O", "tags": "01010001011101111101010101100000111011110001101110110101101000011001101012222211222222211221121212121111111222211221222111212212121221111122111111111111111111111111", "positions_angstrom": [[0.085, 1.847, 6.43], [1.005, 8.076, 9.38], [5.733, 1.923, 9.092], [9.684, 2.934, 12.201], [9.48, 2.924, 5.798], [9.494, 8.159, 6.37], [8.336, 3.964, 6.425], [10.409, 9.949, 16.018], [6.788, 7.422, 6.14], [2.74, 2.397, 11.291], [6.82, 2.127, 10.276], [2.168, 10.084, 11.448], [6.843, 3.628, 5.851], [3.844, 7.367, 12.192], [4.677, 8.437, 11.298], [5.142, 6.798, 14.402], [6.142, 8.703, 11.898], [1.286, 0.218, 15.624], [8.656, 5.58, 6.321], [8.208, 7.752, 13.389], [0.212, 9.227, 6.721], [0.105, 4.03, 11.4], [4.4, 2.756, 8.697], [7.834, 4.62, 13.018], [8.275, 7.118, 6.802], [8.759, 7.094, 9.874], [1.3, 8.865, 10.764], [4.267, 8.167, 5.358], [3.259, 9.254, 6.108], [3.869, 7.798, 8.477], [1.657, 8.867, 5.997], [5.261, 3.991, 6.112], [8.165, 10.228, 12.628], [8.134, 5.838, 10.633], [8.313, 0.692, 18.776], [4.216, 2.88, 5.487], [1.98, 1.021, 10.742], [7.018, 0.828, 13.012], [7.145, 4.991, 11.594], [3.642, 3.055, 10.089], [1.594, 2.156, 5.88], [10.28, 0.24, 6.234], [2.362, 7.375, 8.905], [4.812, 7.966, 9.762], [5.871, 5.883, 11.953], [8.092, 7.309, 8.422], [8.319, 1.749, 9.717], [1.623, 3.521, 11.573], [7.688, 2.122, 13.713], [3.715, 9.208, 7.679], [8.726, 3.314, 13.436], [8.568, 8.388, 10.837], [5.203, 6.975, 6.037], [3.774, 4.841, 13.221], [8.313, 3.641, 8.006], [6.405, 1.235, 11.55], [7.735, 8.73, 12.2], [0.012, 2.103, 8.031], [10.374, 6.963, 9.667], [4.516, 6.73, 7.477], [3.172, 1.799, 6.158], [5.078, 5.465, 5.412], [3.427, 1.845, 7.768], [0.152, 5.428, 12.211], [10.088, 3.819, 9.874], [3.462, 0.288, 5.601], [4.916, 3.97, 7.724], [3.359, 2.047, 12.723], [6.781, 3.675, 10.749], [9.313, 2.744, 8.899], [4.625, 6.134, 12.983], [0.502, 9.185, 8.339], [4.369, 8.099, 19.16], [4.224, 4.384, 22.876], [1.747, 2.628, 24.634], [4.556, 6.134, 24.688], [9.806, 2.626, 24.688], [1.747, 6.131, 24.635], [5.352, 1.442, 20.112], [1.704, 1.27, 17.327], [3.113, 9.63, 23.161], [6.996, 9.632, 24.632], [5.701, 7.88, 24.262], [0.45, 4.376, 24.264], [4.224, 0.882, 22.877], [1.696, 7.881, 22.675], [0.449, 7.877, 24.262], [5.627, 0.766, 17.091], [3.901, 9.032, 16.08], [0.452, 0.877, 24.264], [8.364, 9.629, 23.161], [8.462, 2.388, 21.016], [0.726, 6.414, 19.861], [9.476, 0.878, 22.876], [2.352, 7.644, 19.614], [6.946, 7.877, 22.675], [3.621, 4.949, 16.199], [1.747, 9.629, 24.634], [9.108, 0.268, 15.603], [6.998, 6.132, 24.635], [5.975, 0.26, 14.072], [6.454, 9.412, 20.256], [9.38, 3.912, 16.709], [3.294, 0.377, 18.407], [0.174, 2.519, 17.467], [9.782, 7.7, 20.591], [4.555, 4.621, 20.68], [3.113, 6.133, 23.161], [5.699, 0.88, 24.263], [4.555, 9.63, 24.688], [6.994, 2.629, 24.633], [5.132, 9.268, 17.528], [10.208, 0.104, 19.564], [9.807, 6.127, 24.686], [1.696, 4.38, 22.678], [2.224, 7.31, 17.698], [8.363, 2.627, 23.162], [8.364, 6.128, 23.161], [4.553, 2.633, 24.689], [9.029, 7.792, 18.826], [1.229, 1.382, 19.688], [0.897, 9.017, 20.018], [9.474, 4.376, 22.877], [3.303, 2.898, 21.0], [3.113, 2.632, 23.161], [6.946, 0.879, 22.677], [5.226, 4.324, 18.922], [5.698, 4.381, 24.264], [7.63, 0.705, 16.859], [6.944, 4.381, 22.678], [3.238, 6.154, 20.907], [1.696, 0.882, 22.676], [9.474, 7.879, 22.874], [5.229, 8.124, 20.956], [5.813, 6.215, 20.821], [0.165, 10.117, 17.675], [7.157, 0.839, 20.49], [2.954, 2.195, 16.103], [4.225, 7.882, 22.874], [9.806, 9.627, 24.688], [3.383, 0.941, 20.282], [9.091, 4.634, 18.604], [3.593, 6.883, 15.99], [8.97, 9.728, 21.008], [5.511, 7.163, 17.01], [8.724, 6.096, 21.08], [9.651, 3.602, 14.703], [-0.001, 6.893, 17.274], [0.509, 5.065, 16.443], [3.488, 9.534, 21.078], [10.304, 8.395, 15.621], [7.187, 6.121, 18.693], [0.435, 7.648, 13.175], [3.786, 9.793, 11.369], [7.601, 2.742, 16.7], [1.722, 9.869, 12.973], [1.901, 4.183, 14.468], [-0.115, 4.002, 20.382], [3.586, 0.29, 14.334], [8.313, 5.974, 16.422], [2.106, 6.775, 14.66], [5.117, 3.208, 16.773], [7.121, 7.444, 15.348], [7.053, 9.188, 16.786]]}, "run_times": ["melt and quench of 2 cells with the learned potential PET-MAD, 64 runs (164 atoms): 2,298 to 8,428 s each on 4 vCPUs (AMD EPYC, Intel Xeon).", "r²SCAN relaxation, 128 runs (164 atoms): 363 to 3,059 s each on 16 vCPUs (AMD EPYC, Intel Xeon).", "HSE06 single point, 4 runs (164 atoms): 1,008 to 1,417 s each on 16 vCPUs (AMD EPYC, Intel Xeon)."]}